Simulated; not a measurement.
{"formula": "MnFeCrSe4", "space_group": "P4_122", "property": "electric field gradients and quadrupole couplings", "method": {"name": "r²SCAN", "program": "dft", "known_error": "In our tests on 74 crystals, none a known magnet or with a U, 83 quadrupole couplings lay typically 10% from the measured ones, but small ones can be far off, and in four salts with nearly degenerate d orbitals Fe's Mössbauer splittings were mostly 1.6 to 3 times too large."}, "notes": ["The gradients are for atoms at rest. Vzz is the tensor's principal value of largest size. A coupling is the size of eQVzz/h, for the isotope's tabulated quadrupole moment Q (Stone, IAEA, INDC(NDS)-0833, 2021). A site's number counts its element's sites in the structure's order.", "The gradients are those of the magnetic state, whose order, uneven filling of the orbitals or slight distortion can give a site a gradient or an asymmetry that the structure's symmetry forbids. Where it makes a site's atoms differ, the largest is given. An NQR line leaves out the hyperfine field of that order, which would split it.", "The remaining notes are on the crystal's structure and ground state.", "r²SCAN can give a metal moments that are too large, or that the real one lacks, and can choose the wrong order."], "caution": "Some of these results are doubtful; see the notes after them.", "values": {"sites": {"Mn": {"Vzz_1e21_V_per_m2": 0.24, "asymmetry": 0.62, "Vzz_axis": "at 80° to its shortest bond (to Se)", "isotope": "55Mn", "quadrupole_coupling_size_MHz": 1.88, "highest_NQR_line_MHz": 0.531}, "Fe": {"Vzz_1e21_V_per_m2": 0.78, "asymmetry": 0.7}, "Cr": {"Vzz_1e21_V_per_m2": -0.26, "asymmetry": 0.56, "isotope": "53Cr", "quadrupole_coupling_size_MHz": 0.947, "highest_NQR_line_MHz": 0.498}, "Se1": {"Vzz_1e21_V_per_m2": -2.42, "asymmetry": 0.86}, "Se2": {"Vzz_1e21_V_per_m2": -1.85, "asymmetry": 0.67}}}, "structure": {"cell": {"a": 7.532, "c": 10.617}, "sites": [["Mn", "4c", 0.2538, 0.2538, 0.375], ["Fe", "4a", 0, 0.2448, 0], ["Cr", "4b", 0.5, 0.2483, 0], ["Se", "8d", 0.0157, 0.253, 0.7567], ["Se", "8d", 0.2519, 0.4784, 0.9894]], "relaxed_in": "r²SCAN", "starting_structure": "a calculated one from the Open Quantum Materials Database"}, "ground_state": {"method": "r²SCAN", "program": "dft", "energy_above_hull_meV_per_atom": 38, "magnetic_order": "ferrimagnetic"}, "notes_on_the_results": {"notes": ["By Löwdin's projections, Mn's d orbitals hold 5.39 electrons, and dxy + dx²−y² − (dxz + dyz)/2 − dz² is +0.02, with z along the axis of Vzz. These counts move charge from anions to cations, so they compare only between sites with like neighbours, and to about 0.03 electron. A positive imbalance makes Vzz more positive, but uneven p orbitals, which aren't counted, often outweigh it.", "At Fe, Cr, Se1 and Se2, a coarser mesh of k-points may change the gradient by up to a quarter, or by 0.04 × 10²¹ V/m² where it is small.", "Where the asymmetry is near 1, Vzz's sign and axis say little.", "The remaining notes are on the crystal's structure and ground state.", "The ground state's bands, in r²SCAN, touch or overlap only slightly, and that functional can close a real gap."]}, "run_times": {"this_property": ["r²SCAN single point with electric field gradients, 2 runs (28 atoms, spin-polarised): 5.2 min (96 k-points) and 5.8 min (245 k-points) on 16 vCPUs (Intel Xeon).", "r²SCAN single point (28 atoms, 150 k-points, spin-polarised): 5.2 min on 16 vCPUs (Intel Xeon).", "Together these used 4.3 vCPU-hours."]}}